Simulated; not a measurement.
{"formula": "Na2S2", "space_group": "P-62m", "property": "effective masses", "method": {"name": "r²SCAN without spin–orbit coupling or phonons, as the bare bands' conductivity masses, averaged over each edge's carriers at 300 K", "program": "The DFT code and BoltzTraP2 26.3.1", "known_error": "In our tests against HSE06 with spin–orbit coupling, r²SCAN's mean masses were 8% off for the electrons of 12 semiconductors and 13% off for the holes of nine, which were mostly too light."}, "notes": ["A carrier's mass is the harmonic mean over directions.", "The distance to the next band is the least at one k-point, among the states within 0.1 eV of the edge.", "The remaining notes are on the crystal's structure and ground state.", "The gap in r²SCAN is typically 20 to 30% too narrow, by our tests."], "structure": {"cell": {"a": 7.587, "c": 5.364}, "sites": [["Na", "3f", 0.3102, 0, 0], ["Na", "3g", 0.644, 0, 0.5], ["S", "2e", 0, 0, 0.3016], ["S", "4h", "1/3", "2/3", 0.1999]], "relaxed_in": "r²SCAN", "starting_structure": "a calculated one from the Materials Project"}, "values": {"electron_mass_mₑ": 0.41, "electron_masses_by_direction_mₑ": {"in the ab plane": 3.1, "along c": 0.15}, "electron_density_of_states_mass_mₑ": 1.0, "effective_density_of_conduction_states_at_300_K_per_cm3": 2.5e+19, "conduction_bottom_at": "A", "distance_to_the_next_conduction_band_eV": 0.13, "hole_mass_mₑ": 1.3, "hole_masses_by_direction_mₑ": {"in the ab plane": 2.3, "along c": 0.73}, "hole_density_of_states_mass_mₑ": 2.4, "effective_density_of_valence_states_at_300_K_per_cm3": 9.5e+19, "valence_top_at": "Γ", "distance_to_the_next_valence_band_eV": 0.0}, "ground_state": {"method": "r²SCAN", "program": "dft", "energy_above_hull_meV_per_atom": 0, "magnetic_order": "none"}, "notes_on_the_results": {"notes": ["Two bands meet at the valence top."]}, "run_times": {"this_property": ["r²SCAN single point with band energies (12 atoms, 45 k-points, bands at 35 k-points): 15 s on 4 vCPUs (AMD EPYC).", "r²SCAN single point with band energies, 5 runs (12 atoms, 45 k-points): from 11 s (bands at 165 k-points) to 14 s (bands at 320 k-points) on 16 vCPUs (AMD EPYC), summing to 65 s.", "BoltzTraP2, band interpolation and Boltzmann transport (12 atoms, 7 bands, 639 irreducible k-points): 29 s on 4 vCPUs (AMD EPYC).", "Together these used 20 vCPU-minutes."]}}